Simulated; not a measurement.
{"formula": "Zr2C", "space_group": "Fd-3m", "property": "surface energy and work function", "of": {"face": "(1 1 1)", "termination": "half a plane of C, with 4 Zr at 1.42 Å beneath it as cut"}, "method": {"name": "r²SCAN on a slab", "program": "dft", "known_error": "In our r²SCAN tests, work functions were 0.2 eV too low on average and up to 0.7 (37 faces of 16 crystals), and five elements' mean surface energies within 21% of measurement; compounds' are untested."}, "notes": ["The surface stress is rough: in our test on one face of a metal, it went from 0.8 to 1.9 N/m with the mesh and the thickness.", "The cut leaves half of one plane on each side, and a face that ends in a whole plane can have very different values.", "The cut breaks 31.2 Zr–Zr (3.34 to 3.51 Å) and 7.8 Zr–C (2.29 Å) bonds per nm², for the two new faces together.", "The slab is bare and stoichiometric. A learned potential (PET-OMat) chose its cut and starting positions, from which r²SCAN relaxed it. A reconstruction may have been missed, and no other thickness was tried."], "values": {"surface_energy_J_per_m2": 2.26, "work_function_eV": 4.53, "tensile_surface_stress_averaged_over_directions_N_per_m": 1.3, "outer_atoms_move_out_from_slab_middle_A": {"C": -0.33}}, "structure": {"origin_choice": 2, "cell": {"a": 9.428}, "sites": [["Zr", "32e", 0.2432, 0.2432, 0.2432], ["C", "16c", 0, 0, 0]], "relaxed_in": "r²SCAN", "starting_structure": "a calculated one from the Open Quantum Materials Database", "slab": {"atoms": 48, "thickness_A": 10.9, "surface_cell": {"a": 6.67, "b": 11.55, "gamma": 90.0}}}, "ground_state": {"method": "r²SCAN", "program": "dft", "energy_above_hull_meV_per_atom": 0, "magnetic_order": "none"}, "notes_on_the_results": {"notes": ["Another cut of this face gives 2.25 J/m², as the mean of its two sides."]}, "run_times": {"this_property": ["The learned potential PET-OMat, first guess at the structure, which DFT may not use (12 atoms): 9 s on 4 vCPUs (AMD EPYC).", "The learned potential PET-OMat, screening and relaxations of candidate slabs, 3 runs (at most 112 atoms): from 49 s (1 face) to 4.2 min (8 faces) on 16 vCPUs, summing to 5.8 min.", "r²SCAN relaxation in a fixed cell, 5 runs (cell with vacuum): from 23 s (24 atoms, 36 k-points, 5 steps) to 71 s (48 atoms, 24 k-points, 5 steps) on 16 vCPUs (AMD EPYC), summing to 4.2 min.", "r²SCAN single point, 6 runs: from 19 s (24 atoms, 81 k-points, cell with vacuum) to 96 s (24 atoms, 540 k-points) on 16 vCPUs (AMD EPYC), summing to 5.7 min.", "r²SCAN single point, 3 runs (12 atoms): from 51 s (1,134 k-points) to 82 s (1,080 k-points) on 4 vCPUs (AMD EPYC), summing to 3.2 min.", "Together these used 4.4 vCPU-hours.", "These runs were for 5 cuts of its faces together."]}}